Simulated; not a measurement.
{"step": "AlH3(N(CH3)3)* → AlH2(N(CH3)3)* + H*", "covered_by": "O*, 12 in the cell, or 10.7 a nm²", "face": "Mo(110)", "about": "Part of a network of reactions for the thermal atomic layer deposition of Mo on itself. The slab was cut from the crystal at rev-vdW-DF2's lattice (a = 3.149 Å), and is 6.7 Å thick, with its lowest 50% of atoms held. In rev-vdW-DF2's tests of this slab with Cl, CO and an adatom, a finer k-mesh than the energies' moved an energy of adsorption by up to 0.03 eV (1.5%), a wider cell (where the site was the same) by 0.02 eV (0.8%), and more held layers by 0.02 eV (0.9%), where the percentages are of those energies' mean size. ", "method": "Plane-wave PAW DFT in our DFT code. rev-vdW-DF2 made the structures and vibrations, from starts that learned potentials proposed, and r²SCAN+rVV10, optB88-vdW and RPBE are single points on those structures. optB88-vdW is close kin to rev-vdW-DF2, so their agreement shows little. RPBE has no dispersion, so it binds large fragments too weakly, to the slab and to each other. A star marks what is adsorbed. Energies are electronic, with no zero-point energy unless they say so. PET-MAD ran with D3 dispersion. The slab is Mo64, with its lowest 32 atoms held, in a cell of 1.12 nm² by 25 Å, with a dipole correction. Its k-mesh is 2×2 shifted for structures and 3×3 for energies, which are extrapolated from a Gaussian smearing of 0.2 eV. Each energy had a search for lower electronic states. rev-vdW-DF2's also tested for a magnet, and the other methods have spin only where it found one. In a bond or a structure the slab's atoms are marked (s) and the layer's (l), and z is from the slab's highest atom under the layer alone. Atoms count as bonded within 1.22 times the sum of their covalent radii plus 0.1 Å, and hollows of different stacking aren't told apart. Wavenumbers are with the slab held still, so by the reduced mass the stretch of a bond to one of its atoms is too low, by up to about half where that atom is much the lighter. The layer is held still too, so the stretch of a heavy atom's bond to one of its light atoms can be several times too low. The layer's copies are spectators, and whatever the equation names is added to them. Every structure has that same count, which stay whole on the slab but are arranged anew, and its energy is taken against the layer alone, as its own search arranged it, which needn't be the lowest way. What is added can squeeze the spectators into the rest of a small cell, which can cost more than on a wide face at this coverage. Only a metal atom that is added, bare or in a complex, may bond to spectators, and not if one of its ligands is their like. Any other bond to one counts as another species, and so as another step. Whether such a layer would form, or last at a process's temperature, isn't tested here. Each reactant and product is at its lowest found, in a cell of its own with the whole layer. But AlH3(N(CH3)3)* was sought by landing the free molecule, so a lower form may lie behind a barrier. A path may pass through such a form, and the values still count from the given one.", "the_layer_alone_in_rev-vdW-DF2": {"copies_by_their_bonds": {"O to 3 Mo": 11, "O to 4 Mo": 1}}, "search": "The learned potential PET-MAD began 18 scans and 40 guesses with the bonds half made, tried tops in 64 further arrangements of the spectators, and refined the lowest. DFT tried 2 of its lowest paths, and a lower one may exist. Moves between sites, of the spectators too, are taken to be faster than the step.", "known_errors": ["Against 15 barriers of small molecules on Ru, Rh, Ir and NiAl, derived from measurements (three are those of functionals that match molecular beams, one of them RPBE), the mean absolute error was 0.41 eV (46% of the mean size) in rev-vdW-DF2, 0.50 (55%) in r²SCAN+rVV10, 0.35 (39%) in optB88-vdW and 0.16 (18%) in RPBE. On average rev-vdW-DF2 put the 7 from the gas 0.56 eV (77%) too low, the 5 splittings on the surface 0.29 eV (31%) too low and the 3 recombinations 0.28 eV (22%) too high. In rev-vdW-DF2, 29 differences between them of over 0.2 eV (0.87 on average) were 58% off, and 86% had the right sign. So rev-vdW-DF2 missed our pass mark (0.2 eV and 25%, with differences under 50% off and 85% right in sign). RPBE met it. Trends between faces are barely tested. No measured case had a halogen, a precursor or a large ligand, or was on Mo or a silicide.", "In all 26 whole reactions that were checked against tabulated enthalpies (of metal halides, carbonyls and RuO₄), all four methods put the way from the gaseous precursor to the film too far uphill, by a mean 1.6 to 1.9 eV a molecule (47% to 57% of the mean size). Their spread doesn't show this error, and how it's shared among the steps is unknown.", "That check is of clean faces. Among spectators only two values were checked, water's binding among O on Ru and CO's barrier to burning among O on Rh (with 0.44 of a layer, against the measured 0.5), and the mean absolute error was 0.18 eV (20% of the mean size) in rev-vdW-DF2, 0.33 (37%) in r²SCAN+rVV10, 0.18 (21%) in optB88-vdW and 0.27 (30%) in RPBE. These are too few for a pass.", "A lower arrangement may exist. A fragment that is no step's reactant has seldom had such a start.", "Of 161 random states and tops on covered faces, a search twice as long from another seed found one lower by over 0.1 eV for 29 (18%), by 1.12 eV at most, and only a higher one for 25. It found one for 1 of the 2 that had none.", "In 14 random cases with no spin in the narrower cells, VASP's r²SCAN+rVV10 gave the saddles' heights over their two ends within 0.008 eV of this program's on average (1.0% of their mean size), and 0.04 eV at worst."], "outcome": "On the lowest proposed path DFT found no saddle, and its start relaxed straight to the products. The top is no stationary point: DFT relaxed it with its reacting coordinates held where PET-MAD's path was highest, and with springs on any other bond within the adsorbate that was about to part.", "entrance": "PET-MAD pressed the molecule through the layer onto the slab and lifted it off in several ways, and DFT relaxed only the highest point of the lowest one or two, with the height of its centre held and springs that keep its bonds from stretching far, which can raise it. A point whose layer then moved by over 0.8 Å is passed over, so the easiest way in may be lower. It lay 2.3 Å from the slab, and at -1.02 eV against the free molecule in rev-vdW-DF2. So no clear barrier over the gas was seen, but the potential may hide one further in. In rev-vdW-DF2 it takes 1.0 eV/Å to hold it there, so it's on a steep slope, and the top lies elsewhere. The layer moved by up to 0.3 Å in that relaxation, so a point further in may lie higher.", "in_rev-vdW-DF2": {"apart": {"AlH3(N(CH3)3)*": "Al to 3 Mo; H to 1 Mo (×2); H to 2 Mo", "H*": "H to 2 Mo"}, "along_the_path": {"top": {"eV_against_the_top_on_the_structures_mesh": 0.0, "parting_Al1–H17_Å": 1.89, "bonded": "Al to 4 Mo; H to 1 Mo (×2); H to 2 Mo"}, "after": {"eV_against_the_top_on_the_structures_mesh": -0.1, "parting_Al1–H17_Å": 2.42, "bonded": "Al to 4 Mo; H to 2 Mo; H to 1 Mo; H to 3 Mo"}}, "at_the_top": {"bonds_to_the_slab_Å": {"Al1–Mo(s)": [2.58, 2.58, 2.61, 3.05], "H15–Mo(s)": [1.9], "H16–Mo(s)": [1.81], "H17–Mo(s)": [1.9, 2.13]}, "own_bonds_Å": {"Al1–N6": 1.96, "C2–N6": 1.49, "N6–C7": 1.5, "N6–C11": 1.49, "Al1–H15": 1.89, "Al1–H17": 1.89}, "bader_charge_e": 0.26, "bader_charges_e": {"Al1": 1.76, "C2": 0.28, "N6": -1.18, "C7": 0.25, "C11": 0.27}, "work_function_eV": {"the_layer_alone": 5.94, "with_it": 3.77}, "wavenumbers_cm-1": "516i 33 47 50 143 157 163 225 254 266 274 282 393 400 405 564 593 618 691 760 795 855 960 969 1034 1086 1088 1217 1219 1234 1290 1337 1398 1402 1428 1430 1431 1439 1457 1458 1462 1517 2937 2945 2947 3024 3025 3026 3037 3045 3049", "to_the_nearest_spectators_Å": ["H17–O(l) 2.78", "H16–O(l) 2.93", "Al1–O(l) 3.15"], "structure_Å": "Al1 0.00 0.00 1.73; C2 1.09 -1.12 4.12; H3 2.08 -0.77 3.79; H4 1.08 -1.19 5.22; H5 0.89 -2.10 3.68; N6 0.04 -0.16 3.68; C7 -1.32 -0.65 4.08; H8 -1.50 -1.63 3.62; H9 -2.08 0.05 3.70; H10 -1.38 -0.72 5.17; C11 0.30 1.20 4.26; H12 1.27 1.57 3.91; H13 0.29 1.13 5.36; H14 -0.49 1.89 3.93; H15 1.82 0.24 1.28; H16 -1.19 1.79 1.57; H17 0.42 -1.79 1.29; Mo(s) 1.17 1.25 -0.20; Mo(s) 1.91 -1.41 -0.18; Mo(s) -1.59 1.03 -0.02; Mo(s) -0.79 -1.61 -0.17; O(l) 3.15 -2.28 1.10; O(l) -3.93 2.73 1.14; O(l) -3.09 0.15 1.14"}}, "notes": ["Where a top lies below the reactants or the products, the barrier is only the rise to the higher of those."], "doubts": ["Some of these results are doubtful; see the notes after them."], "notes_on_the_results": {"doubts": ["In rev-vdW-DF2 1 of 6 starts of AlH3(N(CH3)3)* didn't stay as they were. The lowest of those became AlH2(N(CH3)3)* + H*, 0.28 eV below the given state, which may be short-lived.", "On PET-MAD 31 of 56 starts of AlH3(N(CH3)3)* broke up, so it may split where it reaches the slab, as most of those starts put it in a ready hole in the layer. Its state is only the lowest that stayed whole.", "In rev-vdW-DF2 1 of 3 starts of AlH3(N(CH3)3)* on the clean face didn't stay as they were. The lowest of those became AlH2(N(CH3)3)* + H*, 0.11 eV above the given state, which may be short-lived.", "On PET-MAD 71 of 112 starts of AlH3(N(CH3)3)* on the clean face broke up, so it may split as it lands. Its state is only the lowest that stayed whole.", "Another path has a saddle in rev-vdW-DF2, at +0.21 eV from this top."]}, "run_times": ["a search for a fragment's layers with the learned potential PET-MAD (89 atoms): 1,288 s on 16 vCPUs (AMD EPYC).", "anneals by molecular dynamics, and relaxations with a learned potential, and not DFT (76 atoms): 125 s on one shared H100.", "relaxations with a learned potential, and not DFT (76 atoms): 2 s on one shared H100.", "rev-vdW-DF2 relaxation of a slab in our DFT code, 5 runs (76 atoms): 40 to 62 s each on 16 vCPUs (AMD EPYC).", "rev-vdW-DF2 single point on a slab in our DFT code, with a search for lower electronic states, 4 runs (76 to 93 atoms): 20 to 579 s each on 16 vCPUs (AMD EPYC).", "a search for a fragment's poses with the learned potential PET-MAD (81 atoms): 736 s on 16 vCPUs (Intel Xeon).", "a search for a step's saddles with the learned potential PET-MAD, 2 runs (81 to 93 atoms): 542 to 1,798 s each on 16 vCPUs (AMD EPYC, Intel Xeon).", "a search for a fragment's poses among spectators with the learned potential PET-MAD (93 atoms): 842 s on 16 vCPUs (Intel Xeon).", "rev-vdW-DF2 search for a saddle and its ends in our DFT code, with the learned potential PET-MAD choosing the steps (93 atoms): 2,568 s on 16 vCPUs (Intel Xeon).", "r²SCAN+rVV10 single point on a slab in our DFT code, with a search for lower electronic states, 2 runs (76 to 93 atoms): 150 to 723 s each on 16 vCPUs (AMD EPYC, Intel Xeon).", "optB88-vdW single point on a slab in our DFT code, with a search for lower electronic states, 2 runs (76 to 93 atoms): 68 to 152 s each on 16 vCPUs (AMD EPYC, Intel Xeon).", "RPBE single point on a slab in our DFT code, with a search for lower electronic states, 2 runs (76 to 93 atoms): 35 to 97 s each on 16 vCPUs (AMD EPYC, Intel Xeon).", "rev-vdW-DF2 force constants of an adsorbate by finite differences in our DFT code, 3 runs (93 atoms): 594 to 1,407 s each on 16 vCPUs (AMD EPYC)."]}